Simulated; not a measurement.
{"formula": "Sc2Rh5Ga", "space_group": "Pbam", "property": "plasma frequency and Fermi velocity", "method": {"name": "r²SCAN", "program": "The DFT code and BoltzTraP2 26.3.1", "known_error": "In our tests on 28 metals, its plasma frequencies missed the measured ones by 13% in the median and were mostly too high, most of all in the magnets Fe and FeSn, at 1.7 and 2.6 times the measured."}, "notes": ["BoltzTraP2 interpolated the bands from 1035 irreducible k-points. The sums over the Fermi surface are at 300 K, without spin–orbit coupling. The plasma frequency is Drude's, unscreened. All electrons are taken to have one mean free path λ, which isn't calculated. Correlations that make electrons heavier are left out."], "values": {"plasma_frequency_eV": 3.03, "rms_fermi_velocity_1e5_m_per_s": 2.85, "resistivity_times_mean_free_path_1e-16_ohm_m2": 17.0, "lowest_plasma_frequency_eV": 2.94, "highest_plasma_frequency_eV": 3.2, "resistivity_times_mean_free_path_along_best_axis_1e-16_ohm_m2": 15.8, "resistivity_times_mean_free_path_along_worst_axis_1e-16_ohm_m2": 18.1}, "structure": {"cell": {"a": 5.434, "b": 10.742, "c": 4.064}, "sites": [["Sc", "4g", 0.1842, 0.1384, 0], ["Rh", "2b", 0, 0, 0.5], ["Rh", "4g", 0.1879, 0.3906, 0], ["Rh", "4h", 0.0678, 0.7497, 0.5], ["Ga", "2d", 0, 0.5, 0.5]], "relaxed_in": "r²SCAN", "starting_structure": "a calculated one from the Alexandria database"}, "ground_state": {"method": "r²SCAN", "program": "dft", "energy_above_hull_meV_per_atom": 22, "magnetic_order": "none"}, "notes_on_the_results": {"notes": ["The plasma frequency is 3.20 eV along a, 2.95 along c and 2.94 along b, with a root mean square of 3.03. On their own k-mesh, these sums have 0.64 states per eV and atom at the Fermi level.", "The resistivity times λ is 15.8 × 10⁻¹⁶ Ω m² along a, 17.4 along c and 18.1 along b, with a harmonic mean of 17.0."]}, "run_times": {"this_property": ["r²SCAN single point with band energies, 8 runs (16 atoms, 180 k-points): from 17 s (bands at 64 k-points) to 50 s (bands at 320 k-points) on 16 vCPUs (Intel Xeon), summing to 5.2 min.", "BoltzTraP2, band interpolation and Boltzmann transport, 4 runs (16 atoms, 10 bands): from 3 s (64 irreducible k-points) to 9 s (1,035 irreducible k-points) on 4 vCPUs (AMD EPYC), summing to 21 s.", "Together these used 84 vCPU-minutes."]}}